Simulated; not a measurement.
{"formula": "GdCo2Ge2", "space_group": "I4/mmm", "property": "surface energy and work function", "of": {"face": "(0 0 1)", "termination": "half a plane of Gd, with Ge at 1.31 Å beneath it as cut"}, "method": {"name": "r²SCAN on a slab", "program": "dft"}, "notes": ["The cut leaves half of one plane on each side, and a face that ends in a whole plane can have very different values.", "The cut breaks 25.8 Gd–Co (3.21 Å), 25.8 Gd–Ge (3.08 Å) and 6.5 Ge–Ge (2.62 Å) bonds per nm², for the two new faces together.", "The remaining notes are on the crystal's structure and ground state.", "r²SCAN puts the magnetic metals Cr, Fe and Co too low in energy beside many of their compounds, so one that has been made can seem unstable, most of all where that element is among its competing phases.", "r²SCAN can choose the wrong magnetic order in a metal."], "caution": "Some of these results are doubtful; see the notes after them.", "structure": {"cell": {"a": 3.937, "c": 10.142}, "sites": [["Gd", "2a", 0, 0, 0], ["Co", "4d", 0, 0.5, 0.25], ["Ge", "4e", 0, 0, 0.3706]], "relaxed_in": "r²SCAN", "starting_structure": "a calculated one from the Materials Project", "slab": {"atoms": 40, "thickness_A": 20.3, "surface_cell": {"a": 3.94, "b": 7.87, "gamma": 90.0}}}, "values": {"surface_energy_J_per_m2": null, "work_function_eV": null}, "ground_state": {"method": "r²SCAN", "program": "dft", "energy_above_hull_meV_per_atom": 11, "magnetic_order": "antiferromagnetic", "kind_of_order_is_decided_in_this_method": false}, "notes_on_the_results": {"notes": ["The slab, or the cell that it's set against, may not have kept the crystal's state of spins and orbitals. So its figures are unreliable, and none is given as a value.", "The slab is bare and stoichiometric. A learned potential (PET-OMat, with Tb for Gd) chose its cut and starting positions, from which r²SCAN relaxed it.", "The remaining notes are on the crystal's structure and ground state.", "The crystal lies 11 meV per atom above another structure of this formula, one from the Materials Project in space group I4/mmm, which starts out like this one and relaxes to a lower minimum that is 2% larger in volume."], "on_the_method": {"known_error": "None applies, since it gives no value."}}, "run_times": {"this_property": ["The learned potential PET-OMat, first guess at the structure, which DFT may not use (10 atoms): 8 s on 4 vCPUs (AMD EPYC).", "The learned potential PET-OMat, screening and relaxations of candidate slabs, 3 runs (at most 96 atoms): from 38 s (1 face) to 2.5 min (13 faces) on 16 vCPUs (AMD EPYC), summing to 4.1 min.", "r²SCAN relaxation in a fixed cell, 5 runs (spin-polarised, cell with vacuum): from 62 s (20 atoms, 100 k-points, 5 steps) to 9.2 min (30 atoms, 40 k-points, 7 steps) on 16 vCPUs (AMD EPYC), summing to 28 min.", "r²SCAN single point, 9 runs (spin-polarised): from 30 s (10 atoms, 1,372 k-points) to 3.1 min (30 atoms, 70 k-points, cell with vacuum) on 16 vCPUs (AMD EPYC), summing to 17 min.", "Together these used 13 vCPU-hours.", "These runs were for 5 cuts of its faces together."]}}